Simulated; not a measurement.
{"formula": "Sc2S3", "space_group": "P-1", "property": "effective masses", "method": {"name": "r²SCAN without spin–orbit coupling or phonons, as the bare bands' conductivity masses, averaged over each edge's carriers at 300 K", "program": "The DFT code and BoltzTraP2 26.3.1", "known_error": "In our tests against HSE06 with spin–orbit coupling, r²SCAN's mean masses were 8% off for the electrons of 12 semiconductors and 13% off for the holes of nine, which were mostly too light."}, "notes": ["A carrier's mass is the harmonic mean over directions.", "The distance to the next band is the least at one k-point, among the states within 0.1 eV of the edge.", "Values are capped at 50 mₑ. A heavier mass is only rough, and the interpolation's noise can make it far too light.", "Coordinates of k are in the reciprocal axes of the conventional cell.", "The remaining notes are on the crystal's structure and ground state.", "The gap in r²SCAN is typically 20 to 30% too narrow, by our tests."], "caution": "Some of these results are doubtful; see the notes after them.", "values": {"electron_mass_mₑ": 1.1, "electron_masses_by_direction_mₑ": {"at 28° from b": 0.63, "at 28° from the normal to the bc plane": 0.87, "normal to the ab plane": "over 50"}, "electron_density_of_states_mass_mₑ": 3.7, "effective_density_of_conduction_states_at_300_K_per_cm3": 1.8e+20, "conduction_bottom_at": "zone-boundary point k = (0.5, 0.5, 0)", "distance_to_the_next_conduction_band_eV": 0.09, "hole_mass_mₑ": 0.76, "hole_masses_by_direction_mₑ": {"at 15° from the normal to the ac plane": 0.55, "at 13° from a": 0.56, "normal to the ab plane": 3.1}, "hole_density_of_states_mass_mₑ": 1.2, "effective_density_of_valence_states_at_300_K_per_cm3": 3.5e+19, "valence_top_at": "Γ", "distance_to_the_next_valence_band_eV": 0.0}, "structure": {"cell": {"a": 6.41, "b": 6.409, "c": 12.266, "alpha": 79.98, "beta": 85.02, "gamma": 60.04}, "sites": [["Sc", "1a", 0, 0, 0], ["Sc", "1g", 0, 0.5, 0.5], ["Sc", "2i", 0.3324, 0.3327, 0], ["Sc", "2i", 0.3329, 0.8409, 0.4778], ["Sc", "2i", 0.3349, 0.7474, 0.7531], ["S", "2i", 0.0086, 0.7069, 0.8806], ["S", "2i", 0.0258, 0.1134, 0.6186], ["S", "2i", 0.3214, 0.4858, 0.6185], ["S", "2i", 0.3335, 0.0309, 0.8806], ["S", "2i", 0.343, 0.6171, 0.1213], ["S", "2i", 0.3467, 0.218, 0.3815]], "relaxed_in": "r²SCAN", "starting_structure": "a guess, made by putting other elements into another crystal's structure, and relaxing or resizing it with learned potentials"}, "ground_state": {"method": "r²SCAN", "program": "dft", "energy_above_hull_meV_per_atom": 12, "magnetic_order": "none"}, "notes_on_the_results": {"notes": ["Electrons, whose edge lies at the zone-boundary point k = (0.5, 0.5, 0): 0.63 mₑ at 28° from b, 0.87 at 28° from the normal to the bc plane and 50 normal to the ab plane, with a harmonic mean of 1.09. Their density-of-states mass, with all bands and valleys, is 3.73 mₑ. At the edge's own wavevector, the next band lies 0.38 eV higher. Among the states within 0.1 eV of the edge, that vertical distance falls to about 0.09 eV.", "HSE06 puts the conduction bottom at zone-boundary point k = (0.5, 0.5, 0.5), so the electrons' masses may differ from these.", "The remaining notes are on the crystal's structure and ground state.", "The crystal lies 12 meV per atom above another structure of this formula, one from the Materials Project in space group Fddd."]}, "run_times": {"this_property": ["r²SCAN single point with band energies, 5 runs (20 atoms, 24 k-points): from 13 s (bands at 74 k-points) to 29 s (bands at 320 k-points) on 16 vCPUs (AMD EPYC), summing to 1.9 min.", "r²SCAN single point with band energies (20 atoms, 24 k-points, bands at 1 k-point): 14 s on 4 vCPUs (AMD EPYC).", "BoltzTraP2, band interpolation and Boltzmann transport (20 atoms, 9 bands, 601 irreducible k-points): 6 s on 4 vCPUs (Intel Xeon).", "Together these used 31 vCPU-minutes."]}}